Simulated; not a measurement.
{"formula": "SrAgAs", "space_group": "P6_3/mmc", "property": "infrared spectrum", "method": {"name": "r²SCAN, from the harmonic vibrations at Γ and the Born charges", "program": "dft", "known_error": "In our tests of r²SCAN on 200 measured infrared and Raman lines of 41 crystals, half of the frequencies were within 1.6% and nine in ten within 7%, soft ones worst, but no intensity was compared with a measurement."}, "notes": ["By symmetry, the optical modes are 2E2g, seen in Raman spectra alone; 2A2u + 2E1u, seen in infrared spectra alone; and 2B1g + B2u + E2u, seen in neither.", "The lines are at their harmonic, transverse frequencies. Stability away from Γ wasn't calculated. Intensities are areas, averaged over directions and for a mole of the formula as it's written. A relative one has the largest as 100, and is null where symmetry forbids the line. Brackets give the direction of the field that is absorbed. Only the main shares of the kinetic energy are given. A line with no motion named may still stretch bonds."], "caution": "Some of these results are doubtful; see the notes after them.", "structure": {"cell": {"a": 4.537, "c": 8.379}, "sites": [["Sr", "2a", 0, 0, 0], ["Ag", "2c", "1/3", "2/3", 0.25], ["As", "2d", "1/3", "2/3", 0.75]], "relaxed_in": "r²SCAN", "starting_structure": "a measured one from the Crystallography Open Database"}, "values": {"infrared_active_lines": 4, "strongest_line_cm-1": null}, "ground_state": {"method": "r²SCAN", "program": "dft", "energy_above_hull_meV_per_atom": 0, "magnetic_order": "none"}, "notes_on_the_results": {"notes": ["In r²SCAN the least direct gap is only 0.10 eV, which is too small for us to rely on the response to a field. So the spectrum's numbers are only as calculated, and none but the number of lines counts as a value.", "The Born charges, as means over directions and each element's atoms, are 2.47 for Sr, 0.90 for Ag and −3.37 for As.", "The highest longitudinal wave lies at 189 cm⁻¹.", "The remaining notes are on the crystal's structure and ground state.", "Learned potentials relaxed some other structures of this formula and put them higher, and DFT didn't calculate them, so one may still be lower.", "In r²SCAN, a gap as narrow as this crystal's is often half the real one, or less."]}, "run_times": {"this_property": ["r²SCAN DFPT Γ-point phonons, permittivity and Born charges with their ground state (6 atoms, 320 k-points, 980-point k-mesh for the density and further k-points of its own for the field's response): 67 s on 16 vCPUs (AMD EPYC)."]}}